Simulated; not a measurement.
{"material": "amorphous SiO₂/largely crystalline HfO₂ with an oxide layer of V, at 10.9×10¹⁴ cations/cm²", "family": "thinner and thicker dipole layers between amorphous silica and largely crystalline hafnia", "design": {"dopant": "V", "codopant": null, "share": 50, "cations": 12}, "added_cations_1e14_per_cm2": {"V": 10.88}, "method": "Learned potentials made this structure. NEP89 quenched the two films, and PET-MAD relaxed them, and then, with every mass set to 25 u, melted the middle of the stack at 5000 K, held it at 3200 K for 4.5 ps, cooled it to 1400 K in 9 ps and then to 100 K, and relaxed it. r²SCAN at 500 eV (PAW, Γ point, dipole correction) then relaxed it for up to 12 steps, towards 0.12 eV/Å. Atoms tagged 0 stayed where the potentials put them, and those tagged 2 moved as one body. The undoped stacks' and crystalline oxides' values were calculated beforehand in the DFT code, with the same PAW files. A threshold shift is the vacuum step of a blank, which is the same stack with a layer of HfO₂, less this stack's. Each film's order is measured by the strongest Bragg peak of its outermost 12 cations, which is 1 in a perfect crystal. With only that many atoms, even a glass has a sizeable peak by chance. They are mostly atoms that are held during the melt, so either film can be less ordered nearer the layer. A cell counts only if a chain of bonds to oxygen joins the silica to the hafnia. By our own rule, a bond is within 1.25 times the sum of two covalent radii, or 3.1 Å for Ag, Cd, Hg, Tl, Pb, Bi and Po. This test wasn't applied to the blank's cells, or to those of the check against measurements. The blank's layer has as many cations as this one. What HSE06 adds to the blank is taken from a blank with eight.", "check_against_measurements": "At this dose the method failed its check. With La, Al and Y, mean shifts from the blank were 0.37 V off, where predicting no shift gives 0.29, though the three came out in the measured order. From the stack with no layer, which wasn't the check's zero, they were 0.20 V off. The measured values were interpolated or scaled from other doses, and the other elements and quantities are unchecked at this one. No measured shift was compared for V.", "limits": "There is no silicon channel, gate metal or fixed charge, and the layer was put at the interface by hand. The potentials have no explicit long-range electrostatics. PET-MAD's energies favour large dipoles more than r²SCAN's do, so it probably exaggerates differences between layers. The slab's free faces can set its gap. The melt's height is fixed by an assumed volume for each oxide, which the added thickness mostly repeats.", "zero_of_the_shifts": "The blank only adds HfO₂ to HfO₂, which should shift nothing, yet its vacuum step lies 0.41 ± 0.05 V from that of the stack with no layer, for an unknown cause. So the zero of these shifts is unsure by about that much, and those from the blank were mostly more negative than the measured ones.", "threshold_shift_of_all_cells_V": {"mean": -0.652, "standard_error": 0.079, "cells": 111, "mean_from_the_stack_with_no_layer": -0.259}, "r2SCAN": {"vacuum_step_hafnia_less_silica_eV": -0.695, "slab_gap_eV": 1.649, "highest_filled_state_shares": {"Si": 0.0, "O": 0.95, "Hf": 0.05, "V": 0.0}, "lowest_empty_state_shares": {"Si": 0.0, "O": 0.24, "Hf": 0.01, "V": 0.75}, "threshold_shift_V": -1.058, "largest_force_left_eV_per_angstrom": 0.08, "dopants": {"V": {"effective_coordination_number": 3.85, "oxygen_bond_angstrom": 1.713, "share_of_its_oxygens_on_Si": 0.1, "share_of_its_oxygens_on_Hf": 0.66}}, "strongest_Bragg_peak_of_the_outermost": {"Hf": 1.0, "Si": 0.55}, "fewest_bonds_to_cut_to_part_the_films": 6, "Si_O_Si_bridges": 45, "oxygens_on_one_Si": 6, "O_O_bonds": 0}, "structure_from_the_learned_potentials": {"cell_angstrom": [10.5, 10.5, 32.0], "elements": "Si O O O O O O O O O Si O Si O O Si Si Si O O O O Si O O O O O Si O O Si O O O Si Si O O O O O O O O Si O Si O O Si Si Si O Si Si Si Si O O Si O O Si O O O Si O O Si O O O Hf Hf Hf O O Hf Hf O O O O Hf O O O Hf O O Hf O O O Hf O O Hf Hf Hf O Hf O O O O Hf O Hf O O O Hf Hf O O O O Hf O Hf O Hf O O O O Hf O O O O O O O Hf O O O O Hf Hf O O V O V O V V O O O O O O O V V V O V V O O O O V O O V O O V O O O O O O O O O O", "tags": "101111111000101100001001001001001111110001001000101111111000110011000111211211111111222211121212121221211221222221112122212122121222112111211222111111111111111111111111111111111111111111", "positions_angstrom": [[7.183, 4.652, 13.045], [1.604, 3.578, 8.742], [9.204, 1.341, 9.882], [2.594, 3.021, 11.058], [8.17, 5.532, 12.141], [7.966, 9.702, 9.971], [9.283, 1.483, 12.622], [5.777, 5.452, 12.88], [5.457, 9.443, 10.764], [5.848, 6.997, 9.105], [1.526, 3.075, 7.209], [8.261, 9.441, 5.478], [10.099, 1.402, 11.238], [1.726, 1.472, 7.144], [9.971, 7.236, 11.741], [0.868, 6.91, 11.018], [8.939, 3.014, 6.124], [4.393, 4.19, 7.151], [9.164, 0.213, 7.601], [5.529, 4.785, 6.093], [4.411, 1.288, 10.327], [5.599, 0.946, 6.307], [9.341, 0.075, 5.984], [0.564, 0.056, 11.457], [7.541, 5.536, 7.662], [2.897, 3.779, 6.546], [1.793, 8.559, 20.53], [0.413, 10.182, 5.722], [8.28, 0.438, 8.922], [1.807, 7.928, 11.912], [4.138, 5.215, 8.384], [7.196, 8.347, 6.11], [1.232, 5.356, 10.694], [7.478, 8.18, 11.97], [0.916, 7.665, 9.592], [7.734, 1.655, 13.068], [2.146, 8.58, 9.111], [5.719, 3.084, 16.423], [1.435, 9.415, 7.962], [3.192, 10.084, 6.073], [8.231, 4.339, 5.421], [0.189, 2.888, 10.985], [5.116, 2.912, 7.847], [6.744, 0.899, 8.636], [8.348, 6.749, 9.854], [7.1, 5.345, 6.103], [7.702, 2.66, 7.148], [7.386, 6.855, 8.606], [2.858, 9.619, 10.16], [7.171, 6.848, 5.422], [1.37, 3.764, 10.344], [4.344, 6.519, 9.266], [4.071, 2.496, 11.313], [7.189, 3.107, 12.524], [4.346, 10.238, 9.905], [8.422, 6.949, 11.457], [6.997, 9.588, 11.28], [1.708, 10.411, 6.705], [7.702, 8.119, 7.64], [9.097, 1.572, 5.332], [4.512, 5.154, 11.944], [3.261, 4.924, 12.925], [4.488, 10.1, 8.302], [6.295, 1.896, 7.445], [3.332, 7.597, 8.636], [4.194, 1.986, 12.872], [5.653, 8.899, 6.128], [4.717, 10.113, 6.693], [10.487, 3.394, 6.635], [4.966, 3.814, 11.114], [1.34, 9.439, 12.399], [4.106, 6.276, 10.846], [4.67, 5.983, 26.667], [0.954, 5.809, 23.029], [1.008, 2.331, 16.399], [6.109, 9.486, 25.141], [7.871, 6.785, 16.053], [8.634, 9.687, 22.364], [0.326, 0.428, 16.24], [7.807, 1.075, 22.397], [1.502, 7.598, 22.455], [0.902, 0.583, 20.929], [4.57, 8.88, 20.25], [6.485, 6.117, 23.111], [2.229, 5.985, 26.616], [0.859, 2.485, 25.135], [9.921, 9.485, 26.667], [4.994, 0.736, 24.849], [1.907, 6.654, 14.743], [7.845, 3.27, 15.985], [1.16, 9.531, 23.042], [10.243, 7.735, 24.853], [4.946, 6.786, 17.416], [4.996, 7.734, 24.854], [0.501, 4.889, 13.207], [10.245, 4.236, 24.851], [10.06, 9.639, 20.763], [2.229, 2.485, 26.609], [8.423, 9.073, 19.555], [8.775, 4.233, 26.244], [6.112, 2.485, 25.146], [7.114, 4.28, 22.558], [9.921, 5.984, 26.667], [8.154, 7.43, 22.647], [6.46, 10.063, 16.845], [4.995, 4.234, 24.853], [2.27, 0.732, 24.654], [8.794, 8.588, 16.628], [0.86, 5.986, 25.141], [2.229, 9.488, 26.614], [3.522, 4.232, 26.242], [7.48, 2.488, 26.623], [7.523, 4.23, 24.66], [5.911, 9.464, 22.895], [10.372, 4.155, 22.332], [9.557, 4.566, 18.637], [7.522, 0.74, 24.66], [6.353, 2.41, 23.04], [7.522, 7.734, 24.659], [4.67, 9.484, 26.665], [3.523, 0.733, 26.239], [8.093, 2.98, 18.271], [6.109, 5.984, 25.143], [0.087, 2.333, 18.394], [3.524, 7.733, 26.243], [7.479, 9.488, 26.614], [10.292, 4.211, 20.426], [2.272, 4.236, 24.655], [7.62, 4.744, 14.611], [8.774, 7.734, 26.243], [9.923, 2.483, 26.664], [10.243, 0.734, 24.849], [5.325, 5.95, 19.339], [9.788, 3.123, 15.993], [4.67, 2.482, 26.668], [1.046, 2.559, 22.986], [4.22, 8.654, 17.059], [1.946, 0.843, 22.498], [7.48, 5.986, 26.616], [7.13, 7.367, 20.946], [2.99, 6.846, 18.63], [2.272, 7.734, 24.659], [0.86, 9.485, 25.139], [8.775, 0.734, 26.244], [8.789, 2.848, 22.517], [10.11, 7.763, 21.717], [5.667, 4.463, 20.068], [5.941, 6.701, 15.723], [2.476, 4.877, 18.274], [5.122, 4.37, 21.604], [4.471, 2.83, 17.506], [7.835, 7.547, 19.397], [2.62, 3.036, 17.586], [0.495, 9.123, 13.758], [7.015, 0.368, 12.306], [7.335, 4.362, 20.427], [0.808, 8.384, 16.372], [8.258, 5.164, 17.064], [5.113, 3.04, 19.069], [10.073, 9.643, 17.124], [0.558, 7.73, 14.862], [3.523, 0.752, 13.914], [3.23, 6.817, 21.528], [9.061, 1.636, 18.793], [4.925, 10.14, 16.562], [6.332, 0.62, 20.935], [3.828, 0.518, 21.917], [4.77, 10.44, 14.778], [4.268, 1.08, 17.412], [5.178, 10.065, 21.503], [6.857, 7.405, 17.939], [2.459, 1.332, 15.011], [1.859, 4.989, 14.01], [2.751, 10.13, 12.868], [8.879, 1.021, 20.442], [3.218, 7.736, 20.13], [0.816, 5.043, 17.785], [9.58, 6.918, 14.833], [8.853, 5.529, 22.59], [0.163, 9.576, 18.685], [8.729, 0.496, 17.66], [9.138, 6.479, 19.209], [7.593, 1.77, 14.664], [4.031, 4.943, 17.26], [1.849, 3.782, 15.18], [2.637, 4.473, 19.794]]}, "structure_after_r2SCAN": {"cell_angstrom": [10.5, 10.5, 32.0], "elements": "Si O O O O O O O O O Si O Si O O Si Si Si O O O O Si O O O O O Si O O Si O O O Si Si O O O O O O O O Si O Si O O Si Si Si O Si Si Si Si O O Si O O Si O O O Si O O Si O O O Hf Hf Hf O O Hf Hf O O O O Hf O O O Hf O O Hf O O O Hf O O Hf Hf Hf O Hf O O O O Hf O Hf O O O Hf Hf O O O O Hf O Hf O Hf O O O O Hf O O O O O O O Hf O O O O Hf Hf O O V O V O V V O O O O O O O V V V O V V O O O O V O O V O O V O O O O O O O O O O", "tags": "101111111000101100001001001001001111110001001000101111111000110011000111211211111111222211121212121221211221222221112122212122121222112111211222111111111111111111111111111111111111111111", "positions_angstrom": [[7.099, 4.59, 13.132], [1.604, 3.578, 8.742], [9.146, 1.404, 9.857], [2.524, 2.923, 11.068], [8.0, 5.481, 12.141], [7.991, 9.709, 9.985], [9.257, 1.537, 12.593], [5.66, 5.345, 13.044], [5.469, 9.433, 10.754], [5.848, 6.997, 9.105], [1.526, 3.075, 7.209], [8.261, 9.441, 5.478], [10.049, 1.479, 11.198], [1.726, 1.472, 7.144], [9.945, 7.052, 11.799], [0.842, 6.91, 11.018], [8.939, 3.014, 6.124], [4.393, 4.19, 7.151], [9.164, 0.213, 7.601], [5.529, 4.785, 6.093], [4.416, 1.272, 10.349], [5.599, 0.946, 6.307], [9.341, 0.075, 5.984], [0.525, 0.135, 11.372], [7.541, 5.536, 7.662], [2.897, 3.779, 6.546], [1.875, 8.384, 20.786], [0.413, 10.182, 5.722], [8.28, 0.438, 8.922], [1.716, 8.006, 11.887], [4.138, 5.215, 8.384], [7.196, 8.347, 6.11], [1.287, 5.366, 10.732], [7.485, 8.152, 11.953], [0.861, 7.679, 9.598], [7.721, 1.625, 13.102], [2.122, 8.579, 9.131], [5.822, 3.11, 16.59], [1.435, 9.415, 7.962], [3.192, 10.084, 6.073], [8.231, 4.339, 5.421], [0.112, 2.964, 10.917], [5.116, 2.912, 7.847], [6.744, 0.899, 8.636], [8.349, 6.728, 9.859], [7.1, 5.345, 6.103], [7.702, 2.66, 7.148], [7.386, 6.855, 8.606], [2.849, 9.629, 10.165], [7.171, 6.848, 5.422], [1.366, 3.769, 10.343], [4.352, 6.493, 9.311], [4.016, 2.447, 11.352], [7.088, 3.05, 12.593], [4.347, 10.228, 9.906], [8.379, 6.875, 11.472], [7.007, 9.57, 11.285], [1.708, 10.411, 6.705], [7.702, 8.119, 7.64], [9.097, 1.572, 5.332], [4.436, 5.108, 12.032], [3.133, 4.876, 12.945], [4.488, 10.1, 8.302], [6.295, 1.896, 7.445], [3.308, 7.568, 8.72], [4.146, 1.923, 12.91], [5.653, 8.899, 6.128], [4.717, 10.113, 6.693], [10.487, 3.394, 6.635], [4.882, 3.784, 11.174], [1.222, 9.509, 12.35], [4.14, 6.241, 10.901], [4.683, 5.828, 26.882], [0.967, 5.653, 23.238], [1.071, 2.284, 16.604], [6.122, 9.331, 25.355], [7.833, 6.756, 16.29], [8.681, 9.56, 22.58], [0.548, 0.337, 16.617], [7.829, 0.936, 22.612], [1.542, 7.433, 22.692], [0.957, 0.427, 21.119], [4.617, 8.687, 20.483], [6.499, 5.97, 23.311], [2.241, 5.83, 26.831], [0.871, 2.33, 25.35], [9.934, 9.329, 26.882], [5.007, 0.58, 25.064], [1.421, 6.57, 14.387], [7.903, 3.206, 16.054], [1.177, 9.387, 23.243], [10.256, 7.58, 25.067], [4.932, 6.763, 17.675], [5.008, 7.578, 25.069], [0.425, 4.276, 13.298], [10.257, 4.08, 25.066], [10.115, 9.487, 21.01], [2.241, 2.33, 26.823], [8.484, 8.997, 19.8], [8.788, 4.078, 26.459], [6.125, 2.329, 25.36], [7.122, 4.134, 22.775], [9.934, 5.829, 26.882], [8.193, 7.276, 22.876], [6.466, 10.099, 16.836], [5.007, 4.078, 25.068], [2.283, 0.577, 24.868], [8.873, 8.394, 17.04], [0.872, 5.83, 25.356], [2.241, 9.333, 26.829], [3.535, 4.077, 26.456], [7.492, 2.332, 26.838], [7.535, 4.075, 24.875], [5.934, 9.298, 23.118], [10.385, 4.004, 22.535], [9.534, 4.459, 18.834], [7.535, 0.585, 24.875], [6.367, 2.252, 23.242], [7.534, 7.579, 24.874], [4.682, 9.328, 26.879], [3.535, 0.578, 26.454], [8.114, 2.855, 18.436], [6.122, 5.828, 25.358], [0.101, 2.279, 18.6], [3.536, 7.578, 26.457], [7.492, 9.333, 26.829], [10.245, 4.096, 20.629], [2.285, 4.081, 24.87], [7.621, 4.645, 14.671], [8.786, 7.579, 26.458], [9.936, 2.328, 26.879], [10.256, 0.579, 25.064], [5.222, 5.923, 19.654], [9.841, 3.014, 16.157], [4.683, 2.327, 26.882], [1.04, 2.393, 23.194], [4.266, 8.665, 17.315], [1.972, 0.694, 22.708], [7.492, 5.83, 26.831], [7.178, 7.269, 21.163], [2.962, 6.74, 18.815], [2.284, 7.579, 24.873], [0.872, 9.33, 25.354], [8.788, 0.579, 26.458], [8.792, 2.711, 22.709], [10.147, 7.612, 21.937], [5.648, 4.405, 20.298], [5.903, 6.644, 15.981], [2.462, 4.804, 18.494], [5.112, 4.193, 21.824], [4.538, 2.899, 17.637], [7.879, 7.475, 19.622], [2.644, 3.009, 17.784], [0.252, 9.207, 13.627], [7.03, 0.317, 12.349], [7.32, 4.32, 20.621], [0.718, 8.318, 16.199], [8.315, 5.082, 17.172], [5.162, 3.014, 19.215], [10.202, 9.483, 17.361], [0.255, 7.777, 14.692], [3.424, 0.742, 13.986], [3.263, 6.629, 21.791], [9.098, 1.529, 18.989], [4.902, 10.139, 16.684], [6.375, 0.446, 21.143], [3.859, 0.331, 22.137], [4.583, 10.361, 14.897], [4.282, 1.126, 17.444], [5.216, 9.895, 21.717], [6.83, 7.316, 18.207], [2.362, 1.428, 15.026], [1.714, 4.811, 14.038], [2.605, 10.164, 12.938], [8.935, 0.924, 20.64], [3.281, 7.532, 20.379], [0.808, 4.952, 18.015], [9.202, 7.113, 14.772], [8.87, 5.378, 22.814], [0.295, 9.262, 18.882], [8.875, 0.335, 17.873], [9.142, 6.37, 19.419], [7.645, 1.72, 14.71], [4.082, 4.856, 17.482], [1.89, 3.909, 15.442], [2.59, 4.398, 20.016]]}, "notes_on_the_results": {"note": "This is one small cell. Its step scatters from cell to cell by 0.6 to 1.2 V, depending on the layer, so only the mean of many is a prediction. A state's shares are as the DFT code divides it among the atoms, and another division would give other shares. In 27 of the 111 cells in the mean, cutting 3 bonds or fewer would part the two films. The other 84 have a mean shift of −0.61 ± 0.08 V."}, "run_times": ["melt and quench of 2 cells with the learned potential PET-MAD, 64 runs (186 atoms): 2,496 to 8,073 s each on 4 vCPUs (AMD EPYC, Intel Xeon).", "r²SCAN relaxation, 127 runs (186 atoms): 136 to 1,476 s each on 16 vCPUs (AMD EPYC, Intel Xeon).", "HSE06 single point, 4 runs (186 atoms): 783 to 1,793 s each on 16 vCPUs (AMD EPYC, Intel Xeon)."]}